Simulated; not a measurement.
{"formula": "LiSb(BO3)2", "space_group": "P2_1/c", "property": "Mössbauer parameters", "of": {"nucleus": "121Sb"}, "method": {"name": "r²SCAN", "program": "dft", "known_error": "In our tests its isomer shifts missed 16 measured ones by 0.5 mm/s on average, and its quadrupole couplings missed 83 measured ones of various elements, three of them Sb's, by 10% in the median."}, "notes": ["The parameters are for atoms at rest. Velocities are for the γ ray of 37.13 keV. The coupling is eQVzz, for the ground level's tabulated quadrupole moment Q of −543 mb (Stone, IAEA, INDC(NDS)-0833, 2021).", "The isomer shift is against InSb, from the density at the nucleus by a straight line that is fitted to the measured shifts of 16 sites. In our tests that line put InSb itself at +0.47 mm/s, and not at zero. How well it ranks similar crystals hasn't been tested.", "Spin–orbit coupling is left out, which can move the gradients at and beside Sb. In our tests it moved some heavy elements' by next to nothing, and Bi's in Bi₂Se₃ by over half.", "Where the asymmetry is near 1, the signs and Vzz's axis say little.", "The remaining notes are on the crystal's structure and ground state.", "The gap in r²SCAN is typically 20 to 30% too narrow, by our tests."], "values": {"sites": {"Sb": {"isomer_shift_mm_per_s": 8.88, "quadrupole_coupling_mm_per_s": 1.1, "Vzz_1e21_V_per_m2": -2.51, "asymmetry": 0.96, "Vzz_axis": "at 55° to its shortest bond (to O)"}}}, "structure": {"cell": {"a": 4.485, "b": 5.71, "c": 8.7, "beta": 117.87}, "sites": [["Li", "2a", 0, 0, 0], ["Sb", "2d", 0.5, 0, 0.5], ["B", "4e", 0.229, 0.1381, 0.7396], ["O", "4e", 0.0741, 0.6785, 0.9058], ["O", "4e", 0.264, 0.2027, 0.9004], ["O", "4e", 0.5014, 0.5491, 0.7742]], "relaxed_in": "r²SCAN", "starting_structure": "a calculated one from the Open Quantum Materials Database"}, "ground_state": {"method": "r²SCAN", "program": "dft", "energy_above_hull_meV_per_atom": 39, "magnetic_order": "none"}, "notes_on_the_results": {"notes": ["By Löwdin's projections, Sb's valence shell holds 0.94 s and 1.67 p electrons, of which the p orbital along the axis of Vzz holds 0.55 electrons, and the two across it 0.56 each on average. These counts move charge from anions to cations, so they compare only between sites with like neighbours, and to about 0.03 electron. In our tests an imbalance of under 0.2 electron followed the gradient poorly. In a few test crystals an s electron was worth about −19 mm/s of shift, and a p electron +1."]}, "run_times": {"this_property": ["r²SCAN single point with electric field gradients (20 atoms, 200 k-points): 11 s on 16 vCPUs (Intel Xeon).", "r²SCAN single point (20 atoms, 200 k-points): 7 s on 16 vCPUs (Intel Xeon).", "Together these used 4.8 vCPU-minutes."]}}